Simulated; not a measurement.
{"formula": "SmPtSn", "space_group": "P-62m", "property": "electric field gradients and quadrupole couplings", "method": {"name": "r²SCAN", "program": "our DFT code", "known_error": "These runs use's own PAW data, which differ from the ground state's."}, "notes": ["The gradients are for atoms at rest. Vzz is the tensor's principal value of largest size. A site's number counts its element's sites in the structure's order.", "Spin–orbit coupling is left out, which can move the gradients at and beside Pt and Sn. In our tests it moved some heavy elements' by next to nothing, and Bi's in Bi₂Se₃ by over half.", "In our tests on five metals of lanthanides with 4f in the core, each relaxed in both codes, our DFT code's and VASP's gradients at atoms other than the lanthanide and Pt differed by up to a quarter, and small ones and their asymmetries by more.", "The remaining notes are on the crystal's structure and ground state.", "Sm is calculated as trivalent, with its 4f electrons held in the core, so their moment and levels are left out. Its PAW file is pslibrary's, regenerated with an added f projector that was set by agreement with VASP.", "The ground state's values with spin–orbit coupling are our DFT code's without it, plus the changes that VASP finds in r²SCAN, since our DFT code can't add it with our PAW files that hold 4f electrons in the core."], "caution": "Some of these results are doubtful; see the notes after them.", "values": {"sites": {"Sm": {"Vzz_1e21_V_per_m2": null}, "Pt1": {"Vzz_1e21_V_per_m2": 4.24, "asymmetry": 0.0, "Vzz_axis": "along c"}, "Pt2": {"Vzz_1e21_V_per_m2": 32.7, "asymmetry": 0.0, "Vzz_axis": "along c"}, "Sn": {"Vzz_1e21_V_per_m2": 8.0, "asymmetry": 0.4}}}, "structure": {"cell": {"a": 7.547, "c": 4.083}, "sites": [["Sm", "3f", 0.4083, 0, 0], ["Pt", "1a", 0, 0, 0], ["Pt", "2d", "1/3", "2/3", 0.5], ["Sn", "3g", 0.7449, 0, 0.5]], "relaxed_in": "r²SCAN", "starting_structure": "a calculated one from the Materials Project"}, "ground_state": {"method": "r²SCAN", "program": "our DFT code", "energy_above_hull_meV_per_atom": 0, "magnetic_order_without_4f_moments": "none"}, "notes_on_the_results": {"notes": ["In 10²¹ V/m², Vzz comes out as +5.31 (asymmetry 0.12) at Sm. That isn't given as a value, since the 4f electrons are frozen as a round shell, which leaves out their own gradient.", "By Löwdin's projections in our DFT code, Pt1's d orbitals hold 8.96 electrons, and dxy + dx²−y² − (dxz + dyz)/2 − dz² is +0.09, with z along the axis of Vzz; Pt2's d orbitals hold 9.04 electrons, and dxy + dx²−y² − (dxz + dyz)/2 − dz² is +0.01, with z along the axis of Vzz. These counts move charge from anions to cations, so they compare only between sites with like neighbours, and to about 0.03 electron. A positive imbalance makes Vzz more positive, but uneven p orbitals, which aren't counted, often outweigh it.", "The gradient at Pt1 and Pt2 is what is left of large parts that cancel.", "At Sn, a coarser mesh of k-points may change the gradient by up to a quarter, or by 0.04 × 10²¹ V/m² where it is small.", "We haven't compared a gradient at Pt1 and Pt2 with measurement, so the known error doesn't cover it."]}, "run_times": {"this_property": ["Our DFT code, r²SCAN single point with electric field gradients (9 atoms, 2,420 k-points): 3.3 min on 4 vCPUs (Intel Xeon).", "Our DFT code, r²SCAN single point with electric field gradients on a coarser k-mesh as a check (9 atoms, 1,296 k-points): 66 s on 4 vCPUs (Intel Xeon).", "Our DFT code, r²SCAN single point (9 atoms, 588 k-points): 38 s on 4 vCPUs (AMD EPYC).", "Together these used 20 vCPU-minutes."]}}